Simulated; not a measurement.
{"formula": "ThCo2Si2", "space_group": "I4/mmm", "property": "optical response and colour of a metal", "method": {"name": "r²SCAN", "program": "dft", "known_error": "In our tests on 21 metals, its reflectance near 633 nm missed the measured one by 4 percentage points in the median, but by 19 to 28 in copper, TiN and AuAl₂, and in an earlier test by 38 in VN."}, "notes": ["The spectrum is that of independent particles, without local fields or spin–orbit coupling. The free electrons' damping isn't calculated, but taken as 0.1 eV. The transitions between bands are smeared by 0.1 eV, and their lifetimes, which would smooth peaks and dips, are left out.", "A reflectance is a flat surface's at normal incidence, and the colour is that of its mirror reflection in daylight. They and ε are means over polarisations. The film is free-standing and has that mean ε, and the sunlight is AM1.5G. The sphere is far smaller than the wavelength, and a value for a range is a mean over photon energy.", "These are the figures of the magnetic order that is given, and can change much with that order. The plasma energy and colour can be far off if the moments are false.", "The lowest plasmon is taken as the first energy at which ε₁ rises through zero with an ε₂ under 2, or under 5 if that zero is sharp. The strongest peak of energy loss can lie far higher. Over 8 eV ε₁ often grazes zero, so the plasmon can be many eV wide, and another zero could have counted. Its energy hasn't been tested against measurement.", "The remaining notes are on the crystal's structure and ground state.", "r²SCAN can give a metal moments that are too large, or that the real one lacks, and can choose the wrong order."], "caution": "The crystal's structure or ground state is in some doubt; see the notes after the results.", "structure": {"cell": {"a": 4.062, "c": 9.482}, "sites": [["Th", "2a", 0, 0, 0], ["Co", "4d", 0, 0.5, 0.25], ["Si", "4e", 0, 0, 0.364]], "relaxed_in": "r²SCAN", "starting_structure": "a calculated one from the Materials Project"}, "values": {"unscreened_plasma_energy_of_free_electrons_eV": 4.3, "least_unscreened_plasma_energy_over_polarisations_eV": 3.8, "polarisation_of_plasmon_and_onset": "along c", "lowest_plasmon_eV": 16.63, "interband_onset_eV": null, "reflectance_percent": {"450 nm": 43, "550 nm": 42, "633 nm": 41, "650 nm": 41}, "permittivity_at_633_nm": {"ε1": 5.9, "ε2": 13}, "interband_ε2": {"0.5 eV": 36, "0.75 eV": 22, "1 eV": 16, "1.25 eV": 13, "1.5 eV": 12, "2 eV": 13, "3 eV": 11, "5 eV": 10}, "colour_CIELAB": {"L*": 70, "a*": -1, "b*": -1, "C*": 2}, "sunlight_absorbed_by_an_opaque_piece_percent": 51, "daylight_through_a_10_nm_film_percent": 32, "width_of_hyperbolic_range_eV": 0.0, "absorption_of_a_small_sphere_in_water_um2_per_um3": {"400 to 700 nm": 14, "700 to 1350 nm": 8.7}, "mean_interband_ε2_from_800_to_2500_nm": 18}, "ground_state": {"method": "r²SCAN", "program": "dft", "energy_above_hull_meV_per_atom": 0, "magnetic_order": "ferromagnetic"}, "notes_on_the_results": {"notes": ["The free electrons' plasma energy is 4.30 eV (3.8 across c and 5.2 along c). The plasmon is given for light polarised along c, where the crystal conducts best. That polarisation's ε₁ first rises through zero at 1.59 eV, but with an ε₂ of 7.2 that is too damped to count as a plasmon. The lowest zero that is sharp, or has little loss, is the plasmon at 16.63 eV.", "Up to 8 eV, the mean ε₂ of the transitions between bands has a local peak of 13 at 3.6 eV. For light polarised along c, the ε₂ of the transitions between bands is already over 1 at 0.3 eV, the lowest energy that is looked at, so no onset is given. A clear window, in which it stays under 1 just above the plasmon, is looked for only where the plasmon lies under 5 eV.", "At 633 nm, by axis, ε is 5.8 + 15i across c and 6.2 + 8.7i along c. Depending on the polarisation, it reflects 44% across c and 33% along c, a contrast of 11 points.", "The absorption of a small sphere of it in water has no strong, clear peak between 0.5 and 5 eV, but rises to 38 μm² per μm³ by 5 eV. The sphere's plasmon needs ε₁ near −3.5 and a small ε₂.", "From 5.11 eV to 7.61 eV, ε₁ is negative for one polarisation and positive for another, and that is the widest of several such stretches. But to count as hyperbolic it has to be larger in size than ε₂ in both, and no such range is 0.05 eV wide. Within that stretch it comes nearest at 5.56 eV, where ε is 4.5 + 11i across c and −2.3 + 8.3i along c.", "The remaining notes are on the crystal's structure and ground state.", "Learned potentials relaxed some other structures of this formula and put them higher, and DFT didn't calculate them, so one may still be lower."]}, "run_times": {"this_property": ["r²SCAN single point with independent-particle optics (5 atoms, 1,152 k-points, 47 empty bands, spin-polarised): 23 min on 4 vCPUs (AMD EPYC)."]}}